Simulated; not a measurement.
{"formula": "AgInGeSe4", "space_group": "I-4", "property": "second-order optical susceptibility", "method": {"name": "r²SCAN perturbation theory to third order, for the electrons at low frequency with the ions held, on the structure from r²SCAN+rVV10", "program": "The DFT code, with our own scripts for the figures over directions", "known_error": "In our tests on CdTe, ZnGeP₂, GaAs and ZnO, whose gaps in r²SCAN are under 1.5 eV, the largest entries were 1.2, 1.2, 1.35 and 3.2 times those measured with infrared light (ZnO's by Zu et al., arXiv:2304.14532), and a smaller entry was far rougher."}, "notes": ["The response has local fields but no excitons, and keeps r²SCAN's own gap, which is about 1.5 eV on its k-mesh, though a mesh can miss the band edges.", "d is half of χ⁽²⁾, in Voigt's notation with x, y and z along a, b and c. Symmetry, and Kleinman's at low frequency, gives the entries that aren't listed, and all change sign in the inverted crystal.", "A powder's d is Kurtz and Perry's root mean square over orientations, which ignores phase matching. The largest d is a size, without its sign.", "Miller's ratio is the powder's d over the cube of the mean linear susceptibility.", "The remaining notes are on the crystal's structure and ground state.", "r²SCAN+rVV10 puts Cu's and Ag's filled d levels too high, so such a compound's gap is typically 0.6 to 1.1 eV too narrow, and can close."], "caution": "The crystal's structure or ground state is in some doubt; see the notes after the results.", "values": {"powder_d_pm_per_V": 40.0, "largest_d_with_pump_and_harmonic_polarised_alike_pm_per_V": 54.7, "light_polarised_for_that_d": "at θ = 55° from z and φ = −32° from x", "d_pm_per_V": {"d14": -42.4, "d31": 21.2}, "refractive_indices_for_light_polarised": {"across c": 2.655, "along c": 2.678}, "miller_ratio_pm_per_V": 0.177}, "structure": {"cell": {"a": 6.02, "c": 10.547}, "sites": [["Ag", "2a", 0, 0, 0], ["In", "2b", 0, 0, 0.5], ["Ge", "2c", 0, 0.5, 0.25], ["Se", "8g", 0.2435, 0.2524, 0.356]], "relaxed_in": "r²SCAN+rVV10", "starting_structure": "a calculated one from the Alexandria database"}, "ground_state": {"method": "r²SCAN+rVV10", "program": "dft", "energy_above_hull_meV_per_atom": 19, "magnetic_order": "none"}, "notes_on_the_results": {"notes": ["The remaining notes are on the crystal's structure and ground state.", "The crystal lies 19 meV per atom above another structure of this formula, one from the Materials Project in space group I-4 too but with its atoms arranged differently."]}, "run_times": {"this_property": ["r²SCAN DFPT Raman tensors and χ⁽²⁾ with their ground state (7 atoms, 4×4×4 k-mesh, 6×6×6 k-mesh for the density and further k-points of its own for the field's response): 10 min on 16 vCPUs (Intel Xeon)."]}}